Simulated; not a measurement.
{"material": "amorphous SiO₂/largely crystalline HfO₂ with an oxide layer of 75% Ra and 25% Ta", "family": "dipole layers between amorphous silica and largely crystalline hafnia", "design": {"dopant": "Ra", "codopant": "Ta", "share": 25}, "added_cations_1e14_per_cm2": {"Ra": 5.44, "Ta": 1.81}, "method": "Learned potentials made this structure. NEP89 quenched the two films, and PET-MAD relaxed them, and then, with every mass set to 25 u, melted the middle of the stack at 5000 K, held it at 3200 K for 4.5 ps, cooled it to 1400 K in 9 ps and then to 100 K, and relaxed it. r²SCAN at 500 eV (PAW, Γ point, dipole correction) then relaxed it for up to 12 steps, towards 0.12 eV/Å. Atoms tagged 0 stayed where the potentials put them, and those tagged 2 moved as one body. The undoped stacks' and crystalline oxides' values were calculated beforehand in the DFT code, with the same PAW files. A threshold shift is the vacuum step of a blank, which is the same stack with a layer of HfO₂, less this stack's.", "check_against_measurements": "This method missed its check: for six elements, differences between mean shifts were 0.32 V off, where 0.25 was allowed and predicting no change gives 0.44. That supports a large change's direction, and not its size. The other quantities are unchecked. No measured shift was compared for Ra.", "limits": "There is no silicon channel, gate metal or fixed charge, and the layer was put at the interface by hand. The potentials have no explicit long-range electrostatics. PET-MAD's energies favour large dipoles more than r²SCAN's do, so it probably exaggerates differences between layers. The slab's free faces can set its gap. The melt's height is fixed by an assumed volume for each oxide, which the added thickness mostly repeats.", "note": "This is one small glass. Its step scatters from glass to glass by 0.6 to 1.2 V, depending on the layer, so only the mean of many is a prediction. A state's shares are as the DFT code divides it among the atoms, and another division would give other shares.", "zero_of_the_shifts": "The blank only adds HfO₂ to HfO₂, which should shift nothing, yet its vacuum step lies 0.26 ± 0.05 V from that of the stack with no layer, for an unknown cause. So the zero of these shifts is unsure by about that much, and those from the blank were mostly more negative than the measured ones.", "threshold_shift_of_all_cells_V": {"mean": -0.951, "standard_error": 0.089, "cells": 128, "mean_from_the_stack_with_no_layer": -0.686}, "r2SCAN": {"vacuum_step_hafnia_less_silica_eV": -1.074, "slab_gap_eV": 3.484, "highest_filled_state_shares": {"Si": 0.01, "O": 0.93, "Hf": 0.03, "Ra": 0.03, "Ta": 0.0}, "lowest_empty_state_shares": {"Si": 0.0, "O": 0.41, "Hf": 0.59, "Ra": 0.0, "Ta": 0.0}, "threshold_shift_V": -0.466, "largest_force_left_eV_per_angstrom": 1.031, "dopants": {"Ra": {"effective_coordination_number": 7.1, "oxygen_bond_angstrom": 2.867, "share_of_its_oxygens_on_Si": 0.4, "share_of_its_oxygens_on_Hf": 0.63}, "Ta": {"effective_coordination_number": 5.2, "oxygen_bond_angstrom": 1.955, "share_of_its_oxygens_on_Si": 0.45, "share_of_its_oxygens_on_Hf": 0.45}}, "Si_O_Si_bridges": 43, "oxygens_on_one_Si": 10, "O_O_bonds": 0}, "structure_from_the_learned_potentials": {"cell_angstrom": [10.5, 10.5, 30.0], "elements": "Si O Si O O O O Si Si Si O Si Si O O O O O Si O O O Si Si O O Si O O Si Si O Si O O O O O Si O O Si O O O O O Si Si O O O O Si Si O O O O O O Si Si O O O O Si O Si O O O Hf Hf O Hf Hf O Hf Hf O O O O O O O O O Hf Hf Hf O O O O O O O Hf Hf Hf Hf O O O O Hf O O O Hf O O Hf O O O O O Hf O O O O O Hf O O O O Hf O Hf Hf Hf Hf O O O O O Hf O O Ra O Ta O Ta O Ra O O O O O Ra Ra Ra O Ra", "tags": "1111100100001101100111010101011000010011100001010010110000011100101110112221112112112111112221111212111212121111121222121121221211121111121112211111111111111111111", "positions_angstrom": [[6.46, 6.683, 9.69], [0.742, 9.661, 12.045], [1.592, 4.488, 10.496], [3.276, 1.541, 12.309], [7.266, 0.472, 9.788], [4.228, 0.771, 5.948], [3.615, 0.023, 8.303], [10.468, 6.745, 10.106], [8.544, 1.323, 6.064], [1.654, 8.799, 6.568], [7.317, 7.693, 6.045], [6.32, 3.353, 6.1], [0.315, 6.787, 14.752], [7.199, 3.196, 9.866], [10.498, 6.438, 8.489], [6.188, 5.516, 15.049], [1.227, 7.61, 10.638], [3.289, 8.769, 6.399], [4.272, 9.977, 6.918], [6.845, 8.096, 10.373], [0.476, 1.601, 11.946], [2.954, 8.071, 12.652], [1.027, 1.058, 5.779], [5.782, 2.989, 9.099], [3.034, 5.487, 7.965], [4.808, 1.993, 9.987], [7.544, 6.204, 6.688], [0.198, 5.252, 10.746], [8.376, 9.32, 7.928], [4.697, 1.795, 11.591], [7.292, 0.569, 11.406], [3.107, 3.1, 7.074], [0.102, 6.146, 6.91], [7.594, 2.522, 5.515], [7.888, 10.376, 5.648], [5.709, 0.545, 11.959], [9.104, 5.886, 6.381], [1.35, 9.315, 8.11], [1.816, 2.3, 12.639], [9.788, 0.131, 9.898], [0.428, 7.442, 13.256], [2.081, 4.222, 7.609], [1.308, 1.248, 7.385], [0.946, 4.78, 6.602], [2.177, 1.953, 5.001], [1.978, 3.682, 11.826], [8.712, 1.345, 7.708], [7.916, 8.101, 11.623], [7.343, 9.203, 6.648], [6.665, 4.953, 6.108], [5.385, 3.189, 12.245], [1.139, 9.95, 5.521], [8.084, 9.761, 11.98], [3.95, 5.587, 9.255], [8.544, 0.18, 8.832], [5.803, 9.532, 7.04], [6.145, 2.661, 7.578], [0.892, 7.412, 6.26], [7.179, 6.339, 8.267], [7.345, 7.522, 12.97], [1.518, 3.712, 9.074], [0.511, 0.317, 10.944], [2.012, 0.276, 8.496], [4.918, 3.121, 5.263], [2.932, 5.447, 10.507], [10.025, 1.533, 5.419], [1.804, 0.635, 10.029], [1.458, 8.165, 12.179], [4.973, 4.365, 9.165], [3.613, 2.255, 5.774], [4.86, 6.885, 9.422], [9.187, 7.426, 10.822], [2.152, 9.613, 23.15], [9.158, 7.941, 24.28], [0.419, 5.505, 22.672], [5.28, 4.422, 18.37], [9.099, 2.604, 22.189], [8.974, 3.115, 17.5], [9.167, 4.515, 23.177], [3.855, 3.712, 19.613], [6.214, 8.127, 20.509], [7.408, 6.696, 24.408], [6.871, 8.094, 18.613], [7.491, 1.237, 21.925], [5.656, 1.549, 23.854], [1.112, 10.27, 16.748], [6.933, 10.048, 16.362], [6.965, 5.992, 20.514], [3.831, 1.776, 18.736], [5.709, 2.844, 20.158], [3.899, 0.214, 23.687], [7.4, 0.213, 23.699], [5.655, 7.95, 24.274], [4.021, 8.471, 20.392], [3.913, 3.518, 21.786], [0.045, 4.637, 17.487], [1.917, 10.482, 19.772], [3.91, 9.136, 24.99], [0.115, 2.155, 18.246], [9.158, 1.545, 23.87], [1.82, 1.117, 18.114], [1.854, 4.184, 16.346], [3.898, 0.012, 19.894], [3.918, 5.508, 22.67], [3.526, 9.931, 17.75], [2.157, 1.549, 23.852], [2.226, 7.506, 18.273], [2.147, 7.042, 22.473], [8.008, 4.978, 15.029], [3.911, 0.989, 21.773], [7.764, 4.798, 17.48], [8.713, 3.083, 15.515], [2.143, 2.657, 22.16], [5.669, 4.522, 23.167], [6.716, 5.539, 10.867], [0.397, 0.211, 23.697], [5.649, 7.042, 22.468], [3.908, 6.694, 24.411], [9.259, 6.493, 15.192], [0.404, 9.131, 24.999], [0.81, 5.733, 20.549], [7.262, 10.341, 18.256], [7.398, 9.134, 24.999], [3.632, 5.732, 20.616], [2.168, 4.519, 23.169], [0.409, 6.69, 24.417], [7.465, 3.704, 21.631], [7.423, 5.506, 22.67], [7.866, 8.894, 21.084], [9.122, 10.024, 18.912], [2.39, 2.304, 16.567], [5.657, 9.614, 23.138], [7.032, 4.254, 19.496], [0.03, 0.889, 21.776], [0.623, 4.046, 19.435], [9.65, 9.698, 20.794], [5.775, 2.633, 22.149], [2.154, 7.945, 24.279], [2.407, 4.488, 18.344], [2.025, 2.73, 20.126], [0.35, 3.517, 21.719], [9.161, 7.038, 22.472], [9.152, 9.609, 23.153], [2.252, 7.358, 20.343], [3.642, 4.71, 15.826], [9.049, 3.779, 19.609], [5.117, 6.645, 17.227], [5.899, 10.191, 19.732], [2.334, 8.745, 16.832], [8.165, 4.46, 13.066], [7.124, 3.822, 11.691], [3.581, 8.164, 15.599], [5.75, 9.153, 14.183], [0.769, 7.866, 15.879], [7.466, 1.898, 18.046], [1.186, 5.434, 14.809], [7.864, 1.945, 12.033], [1.521, 2.462, 14.166], [9.429, 7.216, 18.106], [3.795, 5.669, 13.386], [5.032, 2.475, 16.339], [0.438, 8.32, 20.458], [10.043, 0.76, 14.712]]}, "structure_after_r2SCAN": {"cell_angstrom": [10.5, 10.5, 30.0], "elements": "Si O Si O O O O Si Si Si O Si Si O O O O O Si O O O Si Si O O Si O O Si Si O Si O O O O O Si O O Si O O O O O Si Si O O O O Si Si O O O O O O Si Si O O O O Si O Si O O O Hf Hf O Hf Hf O Hf Hf O O O O O O O O O Hf Hf Hf O O O O O O O Hf Hf Hf Hf O O O O Hf O O O Hf O O Hf O O O O O Hf O O O O O Hf O O O O Hf O Hf Hf Hf Hf O O O O O Hf O O Ra O Ta O Ta O Ra O O O O O Ra Ra Ra O Ra", "tags": "1111100100001101100111010101011000010011100001010010110000011100101110112221112112112111112221111212111212121111121222121121221211121111121112211111111111111111111", "positions_angstrom": [[6.496, 6.596, 9.723], [0.81, 9.532, 11.88], [1.589, 4.439, 10.481], [3.301, 1.528, 12.275], [7.253, 0.414, 9.763], [4.228, 0.771, 5.948], [3.615, 0.023, 8.303], [10.534, 6.76, 10.095], [8.544, 1.323, 6.064], [1.654, 8.799, 6.568], [7.317, 7.693, 6.045], [6.32, 3.353, 6.1], [0.926, 6.414, 14.418], [7.192, 3.13, 9.925], [10.498, 6.438, 8.489], [7.2, 4.244, 13.806], [1.38, 7.585, 10.435], [3.289, 8.769, 6.399], [4.272, 9.977, 6.918], [6.913, 8.018, 10.362], [0.511, 1.446, 12.097], [3.281, 8.351, 12.268], [1.027, 1.058, 5.779], [5.803, 2.981, 9.119], [3.034, 5.487, 7.965], [4.75, 2.012, 9.919], [7.544, 6.204, 6.688], [0.266, 5.288, 10.726], [8.376, 9.32, 7.928], [4.716, 1.834, 11.54], [7.272, 0.494, 11.381], [3.107, 3.1, 7.074], [0.102, 6.146, 6.91], [7.594, 2.522, 5.515], [7.888, 10.376, 5.648], [5.678, 0.512, 11.843], [9.104, 5.886, 6.381], [1.35, 9.315, 8.11], [1.845, 2.241, 12.663], [9.78, 0.157, 9.911], [0.955, 7.321, 13.051], [2.081, 4.222, 7.609], [1.308, 1.248, 7.385], [0.946, 4.78, 6.602], [2.177, 1.953, 5.001], [1.901, 3.573, 11.765], [8.712, 1.345, 7.708], [7.937, 8.033, 11.635], [7.343, 9.203, 6.648], [6.665, 4.953, 6.108], [5.469, 3.141, 12.158], [1.139, 9.95, 5.521], [8.045, 9.688, 11.99], [3.978, 5.559, 9.237], [8.544, 0.18, 8.832], [5.803, 9.532, 7.04], [6.145, 2.661, 7.578], [0.892, 7.412, 6.26], [7.179, 6.339, 8.267], [7.334, 7.444, 12.977], [1.498, 3.694, 9.043], [0.527, 0.312, 10.937], [2.012, 0.276, 8.496], [4.918, 3.121, 5.263], [2.969, 5.342, 10.485], [10.025, 1.533, 5.419], [1.781, 0.712, 10.003], [1.77, 8.18, 11.916], [5.054, 4.396, 9.097], [3.613, 2.255, 5.774], [4.886, 6.846, 9.488], [9.3, 7.461, 10.89], [3.012, 9.044, 22.456], [10.018, 7.372, 23.586], [1.279, 4.936, 21.978], [6.154, 4.119, 17.759], [9.973, 2.046, 21.483], [9.902, 2.447, 16.859], [10.028, 3.946, 22.483], [4.747, 3.186, 18.891], [7.003, 7.549, 19.795], [8.269, 6.127, 23.714], [7.626, 7.509, 17.9], [8.358, 0.656, 21.227], [6.517, 0.98, 23.16], [2.162, 9.806, 15.782], [7.772, 9.65, 15.703], [7.916, 5.42, 19.846], [4.774, 1.22, 18.034], [6.584, 2.33, 19.448], [4.76, -0.355, 22.993], [8.261, -0.356, 23.005], [6.516, 7.381, 23.58], [4.808, 7.951, 19.786], [4.804, 2.951, 21.095], [0.873, 4.047, 16.822], [2.765, 9.926, 18.8], [4.771, 8.567, 24.296], [1.156, 1.58, 17.408], [10.019, 0.976, 23.176], [2.894, 0.634, 17.122], [2.747, 3.642, 15.584], [4.688, -0.523, 19.204], [4.779, 4.939, 21.976], [4.445, 9.28, 16.958], [3.018, 0.98, 23.158], [2.892, 6.889, 17.716], [3.008, 6.474, 21.779], [9.087, 4.114, 14.278], [4.725, 0.418, 21.081], [8.584, 4.098, 16.721], [9.451, 2.247, 14.915], [3.033, 2.099, 21.476], [6.529, 3.953, 22.473], [6.812, 5.486, 10.91], [1.258, -0.358, 23.003], [6.509, 6.473, 21.774], [4.769, 6.125, 23.717], [9.903, 5.886, 14.692], [1.264, 8.562, 24.305], [1.615, 5.173, 19.854], [8.057, 9.749, 17.612], [8.258, 8.565, 24.305], [4.445, 5.166, 19.962], [3.028, 3.95, 22.475], [1.269, 6.122, 23.723], [8.333, 3.127, 20.946], [8.284, 4.937, 21.976], [8.668, 8.311, 20.367], [9.949, 9.38, 18.177], [3.644, 1.81, 15.692], [6.518, 9.045, 22.444], [7.901, 3.696, 18.773], [0.889, 0.317, 21.071], [1.534, 3.451, 18.735], [10.459, 9.167, 20.094], [6.648, 2.067, 21.444], [3.015, 7.376, 23.585], [3.261, 3.82, 17.626], [2.943, 2.183, 19.477], [1.227, 2.946, 21.054], [10.022, 6.469, 21.778], [10.012, 9.04, 22.459], [3.095, 6.81, 19.703], [4.479, 4.344, 15.086], [9.953, 3.14, 18.93], [6.39, 6.092, 15.997], [6.683, 9.606, 19.078], [3.046, 8.139, 16.305], [9.199, 4.115, 12.278], [7.412, 3.751, 11.755], [4.084, 7.38, 15.007], [5.507, 9.265, 13.9], [1.183, 7.437, 15.67], [8.38, 1.299, 17.518], [1.992, 5.225, 14.334], [7.883, 1.809, 12.057], [1.613, 2.522, 14.187], [10.247, 6.456, 17.783], [4.312, 5.642, 12.837], [6.207, 2.183, 15.63], [1.307, 7.838, 19.933], [10.183, -0.492, 14.492]]}, "run_times": ["melt and quench of 2 cells with the learned potential PET-MAD, 64 runs (163 atoms): 2,093 to 5,482 s each on 4 vCPUs (AMD EPYC, Intel Xeon).", "r²SCAN relaxation, 128 runs (163 atoms): 359 to 2,235 s each on 16 vCPUs (AMD EPYC, Intel Xeon).", "HSE06 single point, 4 runs (163 atoms): 521 to 1,198 s each on 16 vCPUs (AMD EPYC, Intel Xeon)."]}